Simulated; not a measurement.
{"formula": "LaLuNi2Al4", "space_group": "Amm2", "property": "plasma frequency and Fermi velocity", "method": {"name": "r²SCAN", "program": "The DFT code and BoltzTraP2 26.3.1", "known_error": "In our tests on 28 metals, its plasma frequencies missed the measured ones by 13% in the median and were mostly too high, most of all in the magnets Fe and FeSn, at 1.7 and 2.6 times the measured."}, "notes": ["BoltzTraP2 interpolated the bands from 630 irreducible k-points. The sums over the Fermi surface are at 300 K, without spin–orbit coupling. The plasma frequency is Drude's, unscreened. All electrons are taken to have one mean free path λ, which isn't calculated. Correlations that make electrons heavier are left out."], "values": {"plasma_frequency_eV": 3.6, "rms_fermi_velocity_1e5_m_per_s": 4.36, "resistivity_times_mean_free_path_1e-16_ohm_m2": 18.2, "lowest_plasma_frequency_eV": 2.81, "highest_plasma_frequency_eV": 4.24, "resistivity_times_mean_free_path_along_best_axis_1e-16_ohm_m2": 13.0, "resistivity_times_mean_free_path_along_worst_axis_1e-16_ohm_m2": 28.7}, "structure": {"cell": {"a": 6.943, "b": 4.04, "c": 10.483}, "sites": [["La", "2a", 0, 0, 0], ["Lu", "2b", 0.5, 0, 0.1115], ["Ni", "2a", 0, 0, 0.276], ["Ni", "2b", 0.5, 0, 0.8408], ["Al", "4c", 0.2008, 0, 0.7203], ["Al", "4c", 0.3122, 0, 0.3872]], "relaxed_in": "r²SCAN", "starting_structure": "a calculated one from the Open Quantum Materials Database"}, "ground_state": {"method": "r²SCAN", "program": "dft", "energy_above_hull_meV_per_atom": 45, "magnetic_order": "none"}, "notes_on_the_results": {"notes": ["The plasma frequency is 4.24 eV along b, 3.60 along c and 2.81 along a, with a root mean square of 3.60. On their own k-mesh, these sums have 0.48 states per eV and atom at the Fermi level.", "The resistivity times λ is 13.0 × 10⁻¹⁶ Ω m² along b, 18.9 along c and 28.7 along a, with a harmonic mean of 18.2."]}, "run_times": {"this_property": ["r²SCAN single point with band energies (8 atoms, 288 k-points, bands at 102 k-points): 34 s on 4 vCPUs (Intel Xeon).", "r²SCAN single point with band energies, 4 runs (8 atoms, 288 k-points): from 15 s (bands at 228 k-points) to 59 s (bands at 320 k-points) on 16 vCPUs (Intel Xeon), summing to 2.0 min.", "BoltzTraP2, band interpolation and Boltzmann transport, 3 runs (8 atoms, 5 bands): from 4 s (102 irreducible k-points) to 6 s (630 irreducible k-points) on 4 vCPUs (Intel Xeon), summing to 14 s.", "Together these used 35 vCPU-minutes."]}}